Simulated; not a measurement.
{"step": "Si–O + H₂ → Si–H + H–O", "site": "one of the stack's own Si–O bonds", "place": "0.2 Å into the 4H-SiC from interface 1, 4H-SiC(11-20) under SiO₂", "stack": "SiO₂ on 4H-SiC(11-20)", "series": ["the reactions of one bond (at Si153–O213, one of the stack's own Si–O bonds) in a stack of SiO₂ on 4H-SiC(11-20), by the reagent"], "model": "The clean cell has 247 atoms and is 10.7 × 10.1 Å in the plane. It repeats 15 Å of 4H-SiC and 11 Å of amorphous SiO₂, with no vacuum. In the plane the 4H-SiC has r²SCAN's lattice constant (a = 3.078 Å). The film is one small, fully bonded network of about 2.2 g/cm³, which stands in for the glass. Interface 1 has seven Si–O, four C–Si and three C–O bonds to the film. Interface 2 has seven Si–O, five C–Si and two C–O bonds to the film. The cell is one of 48 networks that were annealed by switching bonds under a model of springs, with four H atoms on chosen sorts of site. The learned potential PET-MAD relaxed the lowest, and r²SCAN chose among eight for a low energy, a clean gap, a small field in the channel and a usual density. The cell was aged until 47 anneals and pushes with PET-MAD proposed nothing that r²SCAN put 0.01 eV lower. r²SCAN then relaxed its atoms and its period. A real interface has many local structures, and this is only one.", "method": "Plane-wave PAW DFT in our DFT code, with waves that fade out about a cutoff of 510 eV and end at 561, the one k-point (¼, ¼, ¼) and 0.01 eV of Gaussian smearing. A model of springs sketched routes for this step, with its possible partners and the sides from which they meet. A learned potential followed those, and proposed 2 routes. The meta-GGA r²SCAN took a single point at each one's top, and relaxed the ends of each, with all atoms free in a fixed lattice. It ran a climbing-image nudged elastic band of five inner images on 1 of them. The screened hybrid HSE06 then relaxed that route's ends and band again. The values in the double range-separated hybrid HISS are single points on HSE06's structures. The values in r²SCAN+rVV10 and the GGA RPBE are single points on r²SCAN's structures. The periodic images of each stage's fitted dipole are removed by this study's own model of layered dielectrics. Every functional's start, top and end were solved with a search for lower electronic states. This is one step at one site of one model, and another mechanism can be lower. The energies have no vibrations, tunnelling or temperature.", "known_errors": "Against 10 measured activation energies of H₂'s reaction with dangling bonds and of the H's loss, with zero-point terms, HSE06 was 0.35 eV off on average (16% of their size). That missed our marks, but beat predicting no change between like cases. The others' mean misses were: HISS 0.36 eV (17%), r²SCAN 0.39 eV (18%). At the Si and Ge of a channel, its barriers counted from H₂ in the gas were on average 0.33 eV too low (21%), and its energies to free an H atom 0.48 eV too high (18%). Some of the measured barriers count from H₂ dissolved in the oxide, which could move that first error by 0.1 eV (6%) either way. Those are all in Si, SiGe, SiC or SiO₂, and no other material's, passivant's or step's energy was checked. In 162 cases drawn at random, a wider search from another seed found a top over 0.1 eV lower in r²SCAN for 11, by up to 1.05 eV (65% of its barrier). In 124 cases, VASP's r²SCAN barrier on the same structures differed by 0.01 eV on average (0.9%).", "conventions": "The reaction energy is the end's less the start's. Each is this route's own local minimum, with the reactants or the products side by side, and their lowest form can lie well under it. Atoms keep their numbers in the clean stack, but for added ones and the site's own H, which follow those, and z runs across the layers. Each near atom is given in one periodic image, so a bond may cross the cell's edge. An IAO charge is an atom's charge in our DFT code's intrinsic atomic orbitals.", "bonds_in_HSE06": {"broken": ["Si153–O213", "H248–H249"], "formed": ["Si153–H248", "O213–H249"]}, "barrier_eV": {"HSE06": 3.12, "HISS": 3.29, "r²SCAN": 3.24, "r²SCAN+rVV10": 3.24, "RPBE": 3.1}, "reverse_barrier_eV": {"HSE06": 1.44, "HISS": 1.56, "r²SCAN": 1.45, "r²SCAN+rVV10": 1.43, "RPBE": 1.31}, "reaction_energy_eV": {"HSE06": 1.68, "HISS": 1.73, "r²SCAN": 1.8, "r²SCAN+rVV10": 1.81, "RPBE": 1.79}, "eV over the neutral site alone and H₂ in the gas": {"start": {"HSE06": 0.1, "HISS": 0.07, "r²SCAN": 0.02, "r²SCAN+rVV10": -0.09, "RPBE": 0.32}, "top": {"HSE06": 3.22, "HISS": 3.35, "r²SCAN": 3.26, "r²SCAN+rVV10": 3.15, "RPBE": 3.42}, "end": {"HSE06": 1.79, "HISS": 1.79, "r²SCAN": 1.82, "r²SCAN+rVV10": 1.72, "RPBE": 2.11}}, "agreement_of_the_functionals": {"spread_of_the_barrier": "0.19 eV, or 6% of HSE06's barrier", "all_give_the_reaction_energy_one_sign": true}, "paths": {"HSE06": {"distance_along_it_angstrom": [0.0, 2.8, 6.43, 8.97, 10.07, 12.9, 15.36], "uncorrected_energy_eV": [0.0, 0.52, 0.6, 0.71, 0.68, 3.12, 1.68], "lengths_angstrom": {"Si153–O213": [1.66, 1.66, 1.65, 1.65, 1.66, 2.21, 3.34], "Si153–H248": [6.13, 4.36, 3.35, 3.32, 3.37, 1.62, 1.45], "O213–H249": [5.08, 3.23, 2.64, 2.5, 2.26, 0.97, 0.96], "H248–H249": [0.74, 0.73, 0.73, 0.74, 0.73, 1.68, 1.96]}}, "r²SCAN": {"distance_along_it_angstrom": [0.0, 1.81, 4.82, 7.05, 8.75, 11.0, 13.45], "uncorrected_energy_eV": [0.0, 0.27, 0.77, 0.69, 1.0, 3.25, 1.8], "lengths_angstrom": {"Si153–O213": [1.67, 1.67, 1.66, 1.65, 1.65, 2.24, 3.36], "Si153–H248": [6.12, 4.6, 3.18, 3.39, 3.11, 1.63, 1.45], "O213–H249": [5.09, 4.63, 2.67, 2.44, 2.03, 0.97, 0.96], "H248–H249": [0.74, 0.74, 0.73, 0.73, 0.73, 1.7, 1.93]}}}, "hydrogen's_vibrations_in_r²SCAN": {"moving_atoms_with_all_others_held": ["H248", "H249"], "harmonic_modes_per_cm": {"start": [153, 249, 285, 413, 435, 4423], "top": [557, 981, 1085, 1438, 1837, 3576], "end": [487, 777, 817, 887, 2412, 3693], "H₂ in the gas": [4437]}, "note": "The top's unstable mode needs atoms that are held here, so it isn't among these, and the top's zero-point term keeps a mode too many.", "zero_point_energy_to_add_eV": {"barrier": {"H": 0.218, "D": 0.154}, "top_over_H₂_in_the_gas": {"H": 0.31, "D": 0.22}, "reverse_barrier": {"H": 0.025, "D": 0.018}, "reaction_energy": {"H": 0.193, "D": 0.137}}}, "rates": {"about": "Estimates as (kT/h) exp(−barrier/kT), with any zero-point term above, and with no entropy or tunnelling. They are for atoms that already lie as at that end, so the supply of a reactant isn't in them. A barrier under 0.15 eV has none, nor has a path with no top between its ends, or an end that is held or that lies over a dip. The isotope ratio is from the harmonic partition functions of the modes above. An error of 0.1 eV is a factor of 18 at 125 °C, and of 6 at 400 °C.", "forward at 125 °C": {"log10_per_second": {"HSE06": -29.3, "HISS": -31.5, "r²SCAN": -30.9, "r²SCAN+rVV10": -30.9, "RPBE": -29.1}, "spread_in_decades": 2.4, "rate_over_that_with_D_for_every_moving_H": 0.3}, "forward at 400 °C": {"log10_per_second": {"HSE06": -11.8, "HISS": -13.1, "r²SCAN": -12.7, "r²SCAN+rVV10": -12.7, "RPBE": -11.7}, "spread_in_decades": 1.4, "rate_over_that_with_D_for_every_moving_H": 0.7}, "reverse at 125 °C": {"log10_per_second": {"HSE06": -5.6, "HISS": -7.1, "r²SCAN": -5.8, "r²SCAN+rVV10": -5.5, "RPBE": -4.0}, "spread_in_decades": 3.1, "rate_over_that_with_D_for_every_moving_H": 0.9}, "reverse at 400 °C": {"log10_per_second": {"HSE06": 2.2, "HISS": 1.3, "r²SCAN": 2.1, "r²SCAN+rVV10": 2.3, "RPBE": 3.2}, "spread_in_decades": 1.9, "rate_over_that_with_D_for_every_moving_H": 1.0}}, "electrons_in_HSE06": {"gap of 4H-SiC, eV": 3.13, "start": {"iao_charges": {"H248": -0.01, "H249": 0.01, "Si153": 1.29, "O213": -0.89}}, "top": {"iao_charges": {"H248": -0.21, "H249": 0.42, "Si153": 1.08, "O213": -0.78}}, "end": {"iao_charges": {"H248": -0.13, "H249": 0.4, "Si153": 0.93, "O213": -0.82}}}, "ends_in_HSE06": {"start": [{"atom": "H248", "bonds_angstrom": {"H249": 0.743}}, {"atom": "H249", "bonds_angstrom": {"H248": 0.743}}, {"atom": "Si153", "bonds_angstrom": {"O213": 1.663, "C132": 1.813, "C154": 1.849, "C146": 1.85}, "bond_angles_degrees": [100.1, 104.6, 109.8, 112.9, 113.5, 115.5]}, {"atom": "O213", "bonds_angstrom": {"Si168": 1.649, "Si153": 1.663}, "bond_angles_degrees": [122.4]}], "end": [{"atom": "H248", "bonds_angstrom": {"Si153": 1.451}}, {"atom": "H249", "bonds_angstrom": {"O213": 0.959}}, {"atom": "Si153", "bonds_angstrom": {"H248": 1.451, "C132": 1.801, "C146": 1.846, "C154": 1.85}, "bond_angles_degrees": [101.7, 104.5, 106.0, 108.2, 117.0, 118.5]}, {"atom": "O213", "bonds_angstrom": {"H249": 0.959, "Si168": 1.633}, "bond_angles_degrees": [119.5]}]}, "near_atoms_in_HSE06_angstrom": {"start": {"H249": [-3.09, -2.81, 1.3], "O213": [0.19, 0.26, -1.07], "H248": [-2.91, -3.5, 1.51], "Si168": [1.73, 0.81, -0.83], "O218": [-0.19, -2.43, 0.63], "Si153": [-0.71, 0.67, -2.41], "O236": [2.37, 0.49, 0.63], "O240": [-1.26, 1.04, 2.43], "O243": [1.63, 2.46, -0.98], "O215": [1.86, -2.0, -0.95], "O191": [-2.9, 0.61, 0.55], "Si179": [-2.78, 1.4, -0.84], "O219": [1.29, 2.03, 2.36], "C150": [-0.85, -2.51, -2.21], "C146": [-2.49, 0.2, -2.27], "C152": [2.69, 0.15, -2.3], "C154": [-0.86, 2.51, -2.32], "O241": [-1.51, 2.47, -1.01], "Si176": [-0.16, 2.01, 3.07], "C132": [0.08, 0.02, -3.9], "Si131": [0.03, -1.85, -3.8], "O242": [-3.62, -1.94, -0.99], "Si141": [1.81, 0.73, -3.85], "O223": [-3.16, -0.53, 3.04], "O233": [-0.55, -4.2, 2.53], "Si121": [-0.86, 0.7, -5.37], "O216": [5.02, -2.57, 0.4], "O205": [-4.24, -4.57, -0.83], "O231": [-2.84, 5.04, 3.49]}, "top, those over 0.1 Å from the start": {"H249": [0.0, 0.0, 0.0], "O213": [0.54, -0.04, -0.8], "H248": [-1.19, 0.93, -0.74], "Si168": [1.97, 0.81, -0.78], "Si153": [-0.89, 0.7, -2.31], "O236": [2.66, 0.57, 0.65], "O240": [-1.22, 1.07, 2.31], "O215": [1.95, -2.18, -0.97], "O191": [-3.02, 0.62, 0.57], "C146": [-2.65, 0.17, -2.34], "O241": [-1.86, 2.82, -1.29], "C132": [0.04, 0.03, -3.78]}, "end, those over 0.1 Å from the start": {"H249": [-0.05, 0.6, 0.49], "O213": [0.78, 0.15, 0.33], "H248": [-0.2, 0.05, -1.38], "Si168": [1.94, 0.88, -0.56], "Si153": [-0.86, 0.61, -2.54], "O236": [3.09, 0.93, 0.6], "O240": [-1.13, 1.14, 2.28], "O243": [1.52, 2.43, -0.95], "O215": [1.82, -2.1, -0.95], "O219": [1.46, 2.07, 2.36], "C146": [-2.64, 0.15, -2.32], "C152": [2.6, 0.12, -2.21], "O241": [-1.52, 2.34, -1.01], "Si176": [-0.02, 2.07, 3.02], "C132": [0.02, -0.03, -3.97], "O223": [-3.03, -0.42, 3.07], "O233": [-0.51, -4.11, 2.61]}}, "run_times": ["r²SCAN relaxation in our DFT code (247 atoms): 31 s on 16 vCPUs (AMD EPYC).", "r²SCAN single point with a search for lower states in our DFT code, 4 runs (247 to 249 atoms): 78 to 333 s each on 16 vCPUs (AMD EPYC, Intel Xeon).", "sketches of the reaction's routes from a model of springs: 3 s on 2 vCPUs (AMD EPYC).", "searches for saddles and their ends with a learned potential, and not DFT (249 atoms): 35 s on one shared H100.", "r²SCAN single point in our DFT code, 2 runs (249 atoms): 40 to 48 s each on 16 vCPUs (AMD EPYC, Intel Xeon).", "r²SCAN relaxation of a reaction's end in our DFT code, 4 runs (249 atoms): 68 to 200 s each on 16 vCPUs (AMD EPYC, Intel Xeon).", "r²SCAN elastic band in our DFT code (249 atoms): 1,059 s on 16 vCPUs (Intel Xeon).", "HSE06 relaxation in our DFT code (247 atoms): 183 s on 16 vCPUs (AMD EPYC).", "HSE06 single point with a search for lower states in our DFT code (247 atoms): 29 s on one H200.", "HSE06 relaxation of a reaction's end in our DFT code, 2 runs (249 atoms): 250 to 303 s each on 16 vCPUs (AMD EPYC, Intel Xeon).", "HSE06 elastic band in our DFT code (249 atoms): 4,930 s on 16 vCPUs (AMD EPYC).", "HSE06 single point with a search for lower states in our DFT code, 2 runs (249 atoms): 27 s each on one H100.", "HSE06 single point with a search for lower states in our DFT code (249 atoms): 742 s on 16 vCPUs (AMD EPYC).", "HISS single point with a search for lower states in our DFT code, 3 runs (249 atoms): 45 to 46 s each on one H100.", "HISS single point with a search for lower states in our DFT code (247 atoms): 47 s on one H200.", "RPBE single point with a search for lower states in our DFT code, 4 runs (247 to 249 atoms): 58 to 87 s each on 16 vCPUs (AMD EPYC, AMD EPYC 9755).", "r²SCAN+rVV10 single point with a search for lower states in our DFT code, 4 runs (247 to 249 atoms): 70 to 345 s each on 16 vCPUs (AMD EPYC, Intel Xeon).", "r²SCAN displacements of hydrogen in our DFT code, 3 runs (249 atoms): 223 to 401 s each on 16 vCPUs (AMD EPYC, Intel Xeon)."]}